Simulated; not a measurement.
{"formula": "Mg2Cr3TiS8", "space_group": "R-3m", "property": "phonon spectrum", "method": {"name": "harmonic phonons by finite displacements in r²SCAN", "program": "The DFT code for the forces and phonopy 4.13 for the dynamical matrices, with our own scripts for the force constants, their interpolation and the sums", "known_error": "In our tests of r²SCAN on magnetic insulators, mostly with a U, the highest optical frequency at Γ, without any longitudinal shift, was typically 1% from the measured one and at worst 35% (17 crystals), and the entropy, which lacks the spins' part, up to 22% too low (4). Those tests had phonopy's usual interpolation, and not this one, which hasn't been tested against measurement. It's least sure for the softest sound waves, which it can make too stiff or too soft, and so for the displacements, above all in layers, chains or molecules."}, "notes": ["The force constants are from frozen waves at 4 distinct wavevectors, on a superlattice that is at least 14 Å across.", "The LO–TO splitting is from Born charges and ε∞ found by perturbation theory with PBEsol+U, on the crystal as relaxed in PBEsol+U, with a U of 2.8 eV on Cr and 4 eV on Ti, so the longitudinal modes and the highest frequency are less sure than the rest.", "The optical frequencies at Γ are without the shift of the longitudinal modes.", "The sums over the modes are given whether or not the crystal survives to each temperature, and leave out anharmonicity, thermal expansion and the spins' part.", "An instability between the calculated wavevectors could be missed, as could a weak one to a uniform strain.", "The Debye temperature is that of a Debye spectrum with the same mean frequency, and can lie far from the usual one, which rests on the sound waves.", "Wavevectors q are in the reciprocal axes of the conventional cell.", "The remaining notes are on the crystal's structure and ground state.", "r²SCAN can choose the wrong magnetic order, or give one to a crystal that really has none."], "caution": "The crystal's structure or ground state is in some doubt; see the notes after the results.", "structure": {"cell": {"a": 7.256, "c": 17.653}, "sites": [["Mg", "6c", 0, 0, 0.3759], ["Cr", "9d", 0.5, 0, 0.5], ["Ti", "3a", 0, 0, 0], ["S", "6c", 0, 0, 0.2376], ["S", "18h", 0.1523, 0.8477, 0.0893]], "relaxed_in": "r²SCAN", "starting_structure": "a calculated one from the Materials Project"}, "values": {"has_imaginary_modes": false, "highest_frequency_cm-1": 407, "optical_frequencies_at_gamma_cm-1": [125, 125, 126, 136, 136, 142, 184, 184, 184, 184, 184, 223, 224, 224, 238, 238, 276, 276, 280, 280, 282, 285, 287, 287, 291, 292, 292, 292, 296, 307, 307, 359, 367, 376, 381, 383, 383, 383, 383], "highest_longitudinal_frequency_at_gamma_cm-1": 404, "frequencies_at_zone_boundary_cm-1": {"q = (0, 0, 3/2)": [26, 26, 95, 95, 116, 116, 120, 154, 162, 168, 168, 191, 214, 214, 218, 234, 237, 237, 254, 254, 268, 268, 273, 274, 274, 276, 276, 277, 284, 284, 294, 294, 308, 308, 367, 372, 378, 378, 379, 379, 384, 404], "q = (0, 1/2, 1)": [60, 90, 99, 103, 107, 140, 149, 151, 159, 166, 186, 191, 195, 209, 221, 233, 234, 238, 240, 245, 263, 266, 268, 268, 271, 274, 277, 280, 290, 297, 304, 311, 321, 328, 350, 353, 366, 375, 375, 381, 397, 401], "q = (1/2, 0, 1/2)": [67, 68, 95, 110, 115, 135, 145, 154, 158, 166, 172, 186, 211, 217, 219, 234, 237, 238, 239, 244, 263, 264, 268, 276, 277, 279, 283, 288, 288, 290, 305, 307, 315, 316, 352, 365, 370, 378, 379, 387, 390, 407]}, "dispersion_cm-1": {"(ζ, 0, 0)": {"ζ = 0": [0, 0, 0, 125, 126, 126, 136, 141, 142, 184, 184, 184, 184, 184, 223, 224, 224, 238, 238, 276, 276, 280, 280, 282, 285, 287, 287, 291, 292, 292, 296, 300, 307, 325, 359, 367, 376, 381, 383, 383, 383, 404], "ζ = 3/4*": [53, 77, 105, 106, 115, 120, 127, 137, 162, 163, 174, 194, 209, 219, 226, 231, 234, 238, 242, 247, 248, 267, 270, 277, 281, 282, 283, 287, 289, 292, 293, 297, 306, 327, 355, 368, 375, 377, 381, 381, 389, 402], "ζ = 3/2": [60, 90, 99, 103, 107, 140, 149, 151, 159, 166, 186, 191, 195, 209, 221, 233, 234, 238, 240, 245, 263, 266, 268, 268, 271, 274, 277, 280, 290, 297, 304, 311, 321, 328, 350, 353, 366, 375, 375, 381, 397, 401]}, "(ζ, ζ, 0)": {"ζ = 0": [0, 0, 0, 125, 126, 126, 136, 141, 142, 184, 184, 184, 184, 184, 223, 224, 224, 238, 238, 276, 276, 280, 280, 282, 285, 287, 287, 291, 292, 292, 296, 300, 307, 325, 359, 367, 376, 381, 383, 383, 383, 404], "ζ = 1/3*": [72, 88, 103, 109, 119, 132, 144, 146, 159, 160, 181, 187, 214, 219, 225, 226, 233, 234, 240, 244, 253, 266, 267, 274, 277, 283, 284, 287, 294, 295, 296, 297, 322, 325, 349, 361, 367, 377, 379, 380, 396, 402], "ζ = 1/2": [60, 90, 99, 103, 107, 140, 149, 151, 159, 166, 186, 191, 195, 209, 221, 233, 234, 238, 240, 245, 263, 266, 268, 268, 271, 274, 277, 280, 290, 297, 304, 311, 321, 328, 350, 353, 366, 375, 375, 381, 397, 401]}, "(0, 0, ζ)": {"ζ = 0": [0, 0, 0, 125, 125, 126, 136, 136, 142, 184, 184, 184, 184, 184, 223, 224, 224, 238, 238, 276, 276, 280, 280, 285, 287, 287, 289, 291, 292, 292, 293, 307, 307, 327, 365, 367, 381, 383, 383, 383, 383, 398], "ζ = 3/4*": [29, 29, 94, 114, 114, 124, 124, 124, 155, 171, 171, 186, 202, 202, 228, 233, 233, 241, 241, 254, 271, 271, 278, 278, 280, 282, 282, 285, 289, 289, 301, 301, 302, 322, 363, 372, 380, 380, 381, 381, 383, 401], "ζ = 3/2": [26, 26, 95, 95, 116, 116, 120, 154, 162, 168, 168, 191, 214, 214, 218, 234, 237, 237, 254, 254, 268, 268, 273, 274, 274, 276, 276, 277, 284, 284, 294, 294, 308, 308, 367, 372, 378, 378, 379, 379, 384, 404]}}, "density_of_states": {"bin_width_cm-1": 25, "percent_of_modes": [0, 1, 3, 2, 7, 6, 6, 4, 5, 13, 8, 18, 6, 2, 6, 10, 2]}, "mean_frequency_cm-1": 248, "mean_frequency_by_element_cm-1": {"Mg": 263, "Cr": 226, "Ti": 209, "S": 258}, "debye_temperature_of_the_mean_frequency_K": 476, "widest_gap_cm-1": 20, "branch_groups": [{"branches": 34, "range_cm-1": [0, 328], "kinetic_energy_percent": {"S": 55, "Cr": 25, "Mg": 12}}, {"branches": 8, "range_cm-1": [348, 407], "kinetic_energy_percent": {"S": 67, "Mg": 25}}], "zero_point_energy_meV_per_atom": 46.2, "vibrational_free_energy_meV_per_atom": {"50 K": 46, "100 K": 44, "200 K": 33, "298 K": 12, "600 K": -92, "1000 K": -288}, "vibrational_entropy_J_per_K_mol_atoms": {"50 K": 1.4, "100 K": 5.8, "200 K": 16.1, "298 K": 24.3, "600 K": 40.6, "1000 K": 53.1}, "isochoric_heat_capacity_J_per_K_mol_atoms": {"50 K": 3.2, "100 K": 10.4, "200 K": 19.0, "298 K": 21.9, "600 K": 24.1, "1000 K": 24.6}, "isochoric_specific_heat_at_298_K_J_per_g_K": 0.603, "mean_on_site_force_constant_N_per_m": {"Mg": 112, "Cr": 180, "Ti": 147, "S": 141}, "rms_displacement_along_one_axis_at_298_K_Å": {"Mg": 0.096, "Cr": 0.085, "Ti": 0.092, "S": 0.092}, "rms_displacement_along_one_axis_at_0_K_Å": {"Mg": 0.057, "Cr": 0.043, "Ti": 0.047, "S": 0.05}, "rms_displacement_by_axis_at_298_K_Å": {"Mg": {"c": 0.097, "perpendicular to c": 0.096}, "Cr": {"c": 0.088, "perpendicular to c": 0.084}, "Ti": {"c": 0.083, "perpendicular to c": 0.097}, "S": {"c": 0.089, "perpendicular to c": 0.093}}}, "ground_state": {"method": "r²SCAN", "program": "dft", "energy_above_hull_meV_per_atom": 27, "magnetic_order": "ferromagnetic"}, "notes_on_the_results": {"notes": ["For the interpolation, each force constant, apart from the dipoles' part, which is summed by Ewald's method, is shared among its pair's periodic images, with weights that fall as the seventh power of their distance, and the shares are then adjusted to meet Born and Huang's conditions of rotational invariance and zero stress. That leaves the modes at the superlattice's own wavevectors as they were calculated.", "The zone's boundary is listed only where a wave doubles the cell. The softest mode there has 62% of its kinetic energy on S and 38% on Cr, and moves the atoms mostly perpendicular to c.", "The forces are those of its calculated ferromagnetic order at 0 K.", "The dispersion's lines are in the reciprocal axes of the conventional cell, and run from Γ up to the wave that doubles the primitive cell. A point with * is interpolated, which is least sure for the lowest branches, and can make a real mode imaginary, or an imaginary one real. At ζ = 0 the longitudinal modes have their shift for that direction.", "The remaining notes are on the crystal's structure and ground state.", "Without a U, the gap in r²SCAN of a compound with moments on an open d shell can be several times too narrow."]}, "run_times": {"this_property": ["r²SCAN single point, 48 runs (spin-polarised): from 15 s (14 atoms, 6×6×6 k-mesh) to 3.2 min (28 atoms, 108 k-points) on 16 vCPUs (AMD EPYC), summing to 86 min.", "PBEsol+U single point, 5 runs (14 atoms, spin-polarised): from 6 s (3×3×3 k-mesh, light settings) to 19 s (5×5×5 k-mesh) on 4 vCPUs (AMD EPYC), summing to 54 s.", "PBEsol+U search for the lowest filling of the orbitals, 2 runs (14 atoms, 2×2×2 k-mesh, spin-polarised, light settings): 4 to 30 s each on 4 vCPUs (AMD EPYC).", "PBEsol+U relaxation (14 atoms, 50 k-points, spin-polarised, 5 steps): 24 s on 4 vCPUs (AMD EPYC).", "PBEsol+U single point with band energies (14 atoms, 5×5×5 k-mesh, bands at 34 k-points, spin-polarised): 10 s on 16 vCPUs (AMD EPYC).", "PBEsol+U single point with band energies, 2 runs (14 atoms, 5×5×5 k-mesh, spin-polarised): 18 s (bands at 16 k-points) and 26 s (bands at 15 k-points) on 4 vCPUs (AMD EPYC).", "PBEsol+U DFPT permittivity and Born charges with their ground state (14 atoms, 108 k-points, further k-points of its own for the field's response, spin-polarised): 1.9 min on 16 vCPUs (AMD EPYC).", "phonopy, phonon spectrum and thermal properties from given force constants (14 atoms): 3 s on 4 vCPUs (AMD EPYC).", "phonopy, phonon spectrum and thermal properties from given force constants (14 atoms): 13 s on 1 vCPU (Intel Xeon).", "phonopy, phonon density of states from given force constants (14 atoms): 3 s on 1 vCPU (Intel Xeon).", "phonopy, phonon dispersion from given force constants (14 atoms): 1 s on 1 vCPU (Intel Xeon).", "Together these used 24 vCPU-hours."]}}